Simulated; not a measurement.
{"material": "amorphous SiO₂ on GaN", "family": "amorphous insulators on GaN and silicon carbide", "design": {"channel": "GaN", "host": "Si", "guest": null, "share": 0.1, "nitrogen": 0}, "what": "one periodic stack of amorphous SiO₂ and GaN(0001), with two interfaces", "formula": "Ga120H18N120O89Si40", "method": "Quenched from the melt with the learned potential PET-MAD, and partly relaxed in r²SCAN with the channel's inner planes held. The barriers use this stack's line-up, HSE06 edges for the channel, and dielectric-dependent PBE0 edges for the vibrating glass. The channel is two mirrored halves, whose backs are capped with hydrogen and face each other across a gap.", "check_against_measurements": {"summary": "Barriers for holes were compared with 18 photoemission values from three groups, mostly of simple oxides on GaN. A change of insulator within one group's values was 0.63 eV off, against 1.03 eV for predicting no change, but among the metal oxides alone it was hardly better than predicting no change. Barriers for electrons failed the same check (1.6 eV off, no better than no change), and oxynitrides, the interface's own dipole and the other properties are unchecked.", "properties": {"barrier for holes": {"bar": "missed, with an error in a change of 0.63 eV, where 0.5 was allowed and predicting no change gives 1.03", "least_change_taken_as_resolved": "0.65 eV"}}, "failed": {"barrier for electrons": "an error in a change of 1.63 eV, against a bar of 0.50 and 1.60 for predicting no change"}}, "caveats": ["The hybrid's gaps of these glasses can miss those of real films by about 2 eV either way. Silica's is 9.9 eV against a measured 8.9 (Afanas'ev and Stesmans, 2000), and MgO's barriers on GaN are 2.3 eV for holes and 0.1 for electrons, against a measured 1.2 and 2.8 (Supardan and colleagues, 2019)."], "caution": "Some of these results are doubtful; see the notes after them.", "against_photoemission": "In this design's mean, the barrier for holes is 0.33 eV above the median of 2 series of measurements (whose values span 1.2 eV).", "quench_ps": 13.8, "barriers_ev": {"electrons": 3.773, "holes": 2.903}, "r2scan_gap_at_one_k_point_ev": 0.719, "largest_force_left_ev_angstrom": 0.029, "structure_from_learned_potential": {"lattice_angstrom": [[9.567, 5.524, 0.0], [-9.567, 5.524, 0.0], [0.0, 0.0, 45.601]], "sites_fractional": [["Ga", 0.9855, 0.4835, 0.616], ["Ga", 0.1645, 0.8252, 0.614], ["Ga", 0.0001, 0.0043, 0.6097], ["Ga", 0.1643, 0.3277, 0.6165], ["Ga", 0.33, 0.6606, 0.6148], ["Ga", 0.3331, 0.1603, 0.6138], ["Ga", 0.5046, 0.507, 0.6156], ["Ga", 0.6765, 0.8323, 0.6148], ["Ga", 0.5079, 0.9999, 0.6105], ["Ga", 0.6586, 0.3312, 0.6176], ["Ga", 0.8351, 0.6613, 0.6113], ["Ga", 0.8263, 0.1544, 0.6184], ["N", 0.1586, 0.6544, 0.6021], ["N", 0.3365, 0.9954, 0.6013], ["N", 0.174, 0.1685, 0.6001], ["N", 0.3323, 0.4962, 0.6018], ["N", 0.5035, 0.8297, 0.6026], ["N", 0.4953, 0.3346, 0.6015], ["N", 0.6696, 0.668, 0.599], ["N", 0.8276, 0.9972, 0.5987], ["N", 0.6682, 0.1706, 0.6017], ["N", 0.8262, 0.4896, 0.5998], ["N", 0.0026, 0.8344, 0.6005], ["N", 0.9948, 0.3209, 0.6024], ["Ga", 0.1649, 0.6637, 0.5587], ["Ga", 0.3333, 0.9998, 0.5576], ["Ga", 0.1687, 0.1687, 0.5575], ["Ga", 0.3334, 0.4987, 0.5588], ["Ga", 0.5009, 0.8319, 0.5582], ["Ga", 0.5005, 0.3347, 0.5586], ["Ga", 0.6666, 0.667, 0.5573], ["Ga", 0.8313, 0.0, 0.5571], ["Ga", 0.6691, 0.1695, 0.5585], ["Ga", 0.8323, 0.4975, 0.5578], ["Ga", 0.0001, 0.8331, 0.5576], ["Ga", 0.999, 0.3309, 0.5593], ["N", 0.0, 0.5, 0.5443], ["N", 0.1667, 0.8333, 0.5443], ["N", 0.0, 0.0, 0.5443], ["N", 0.1667, 0.3333, 0.5443], ["N", 0.3333, 0.6667, 0.5443], ["N", 0.3333, 0.1667, 0.5443], ["N", 0.5, 0.5, 0.5443], ["N", 0.6667, 0.8333, 0.5443], ["N", 0.5, 0.0, 0.5443], ["N", 0.6667, 0.3333, 0.5443], ["N", 0.8333, 0.6667, 0.5443], ["N", 0.8333, 0.1667, 0.5443], ["Ga", 0.0, 0.5, 0.5014], ["Ga", 0.1667, 0.8333, 0.5014], ["Ga", 0.0, 0.0, 0.5014], ["Ga", 0.1667, 0.3333, 0.5014], ["Ga", 0.3333, 0.6667, 0.5014], ["Ga", 0.3333, 0.1667, 0.5014], ["Ga", 0.5, 0.5, 0.5014], ["Ga", 0.6667, 0.8333, 0.5014], ["Ga", 0.5, 0.0, 0.5014], ["Ga", 0.6667, 0.3333, 0.5014], ["Ga", 0.8333, 0.6667, 0.5014], ["Ga", 0.8333, 0.1667, 0.5014], ["N", 0.1667, 0.6667, 0.4873], ["N", 0.3333, 1.0, 0.4873], ["N", 0.1667, 0.1667, 0.4873], ["N", 0.3333, 0.5, 0.4873], ["N", 0.5, 0.8333, 0.4873], ["N", 0.5, 0.3333, 0.4873], ["N", 0.6667, 0.6667, 0.4873], ["N", 0.8333, 1.0, 0.4873], ["N", 0.6667, 0.1667, 0.4873], ["N", 0.8333, 0.5, 0.4873], ["N", 0.0, 0.8333, 0.4873], ["N", 1.0, 0.3333, 0.4873], ["Ga", 0.1667, 0.6667, 0.4444], ["Ga", 0.3333, 1.0, 0.4444], ["Ga", 0.1667, 0.1667, 0.4444], ["Ga", 0.3333, 0.5, 0.4444], ["Ga", 0.5, 0.8333, 0.4444], ["Ga", 0.5, 0.3333, 0.4444], ["Ga", 0.6667, 0.6667, 0.4444], ["Ga", 0.8333, 1.0, 0.4444], ["Ga", 0.6667, 0.1667, 0.4444], ["Ga", 0.8333, 0.5, 0.4444], ["Ga", 0.0, 0.8333, 0.4444], ["Ga", 1.0, 0.3333, 0.4444], ["N", 0.0, 0.5, 0.4304], ["N", 0.1667, 0.8333, 0.4304], ["N", 0.0, 0.0, 0.4304], ["N", 0.1667, 0.3333, 0.4304], ["N", 0.3333, 0.6667, 0.4304], ["N", 0.3333, 0.1667, 0.4304], ["N", 0.5, 0.5, 0.4304], ["N", 0.6667, 0.8333, 0.4304], ["N", 0.5, 0.0, 0.4304], ["N", 0.6667, 0.3333, 0.4304], ["N", 0.8333, 0.6667, 0.4304], ["N", 0.8333, 0.1667, 0.4304], ["Ga", 0.0, 0.5, 0.3875], ["Ga", 0.1667, 0.8333, 0.3875], ["Ga", 0.0, 0.0, 0.3875], ["Ga", 0.1667, 0.3333, 0.3875], ["Ga", 0.3333, 0.6667, 0.3875], ["Ga", 0.3333, 0.1667, 0.3875], ["Ga", 0.5, 0.5, 0.3875], ["Ga", 0.6667, 0.8333, 0.3875], ["Ga", 0.5, 0.0, 0.3875], ["Ga", 0.6667, 0.3333, 0.3875], ["Ga", 0.8333, 0.6667, 0.3875], ["Ga", 0.8333, 0.1667, 0.3875], ["N", 0.1667, 0.6667, 0.3734], ["N", 0.3333, 1.0, 0.3734], ["N", 0.1667, 0.1667, 0.3734], ["N", 0.3333, 0.5, 0.3734], ["N", 0.5, 0.8333, 0.3734], ["N", 0.5, 0.3333, 0.3734], ["N", 0.6667, 0.6667, 0.3734], ["N", 0.8333, 1.0, 0.3734], ["N", 0.6667, 0.1667, 0.3734], ["N", 0.8333, 0.5, 0.3734], ["N", 0.0, 0.8333, 0.3734], ["N", 1.0, 0.3333, 0.3734], ["H", 0.3333, 1.0, 0.3511], ["H", 0.1667, 0.1667, 0.3511], ["H", 0.3333, 0.5, 0.3511], ["H", 0.5, 0.8333, 0.3511], ["H", 0.6667, 0.6667, 0.3511], ["H", 0.6667, 0.1667, 0.3511], ["H", 0.8333, 0.5, 0.3511], ["H", 0.0, 0.8333, 0.3511], ["H", 1.0, 0.3333, 0.3511], ["Ga", 0.0022, 0.5014, 0.9974], ["Ga", 0.1726, 0.8307, 0.9966], ["Ga", 0.9983, 0.9972, 0.0023], ["Ga", 0.1656, 0.3302, 0.0033], ["Ga", 0.3249, 0.6517, 0.9987], ["Ga", 0.3313, 0.1637, 0.0006], ["Ga", 0.5009, 0.5061, 0.0027], ["Ga", 0.6606, 0.8267, 0.9985], ["Ga", 0.5044, 0.0014, 0.9992], ["Ga", 0.6689, 0.3336, 0.0007], ["Ga", 0.8345, 0.6759, 0.9983], ["Ga", 0.8341, 0.1652, 0.9989], ["N", 0.1647, 0.6646, 0.0138], ["N", 0.3364, 0.9984, 0.013], ["N", 0.1666, 0.1649, 0.0163], ["N", 0.3302, 0.4941, 0.0166], ["N", 0.4933, 0.8256, 0.0119], ["N", 0.5005, 0.3343, 0.0128], ["N", 0.6711, 0.6705, 0.0157], ["N", 0.8269, 0.9955, 0.0135], ["N", 0.6686, 0.1676, 0.0146], ["N", 0.833, 0.5057, 0.0125], ["N", 0.007, 0.8329, 0.0131], ["N", 0.9994, 0.3333, 0.014], ["Ga", 0.166, 0.6663, 0.056], ["Ga", 0.3332, 0.9986, 0.0561], ["Ga", 0.167, 0.1667, 0.0579], ["Ga", 0.3328, 0.4999, 0.0581], ["Ga", 0.4988, 0.8316, 0.0558], ["Ga", 0.5002, 0.3333, 0.0566], ["Ga", 0.6685, 0.6682, 0.0575], ["Ga", 0.8319, 0.9995, 0.0565], ["Ga", 0.6671, 0.1666, 0.0569], ["Ga", 0.8341, 0.5018, 0.0558], ["Ga", 0.0016, 0.8324, 0.0561], ["Ga", 0.9995, 0.3339, 0.0566], ["N", 0.0, 0.5, 0.071], ["N", 0.1667, 0.8333, 0.071], ["N", 0.0, 0.0, 0.071], ["N", 0.1667, 0.3333, 0.071], ["N", 0.3333, 0.6667, 0.071], ["N", 0.3333, 0.1667, 0.071], ["N", 0.5, 0.5, 0.071], ["N", 0.6667, 0.8333, 0.071], ["N", 0.5, 0.0, 0.071], ["N", 0.6667, 0.3333, 0.071], ["N", 0.8333, 0.6667, 0.071], ["N", 0.8333, 0.1667, 0.071], ["Ga", 0.0, 0.5, 0.1139], ["Ga", 0.1667, 0.8333, 0.1139], ["Ga", 0.0, 0.0, 0.1139], ["Ga", 0.1667, 0.3333, 0.1139], ["Ga", 0.3333, 0.6667, 0.1139], ["Ga", 0.3333, 0.1667, 0.1139], ["Ga", 0.5, 0.5, 0.1139], ["Ga", 0.6667, 0.8333, 0.1139], ["Ga", 0.5, 0.0, 0.1139], ["Ga", 0.6667, 0.3333, 0.1139], ["Ga", 0.8333, 0.6667, 0.1139], ["Ga", 0.8333, 0.1667, 0.1139], ["N", 0.1667, 0.6667, 0.1279], ["N", 0.3333, 1.0, 0.1279], ["N", 0.1667, 0.1667, 0.1279], ["N", 0.3333, 0.5, 0.1279], ["N", 0.5, 0.8333, 0.1279], ["N", 0.5, 0.3333, 0.1279], ["N", 0.6667, 0.6667, 0.1279], ["N", 0.8333, 1.0, 0.1279], ["N", 0.6667, 0.1667, 0.1279], ["N", 0.8333, 0.5, 0.1279], ["N", 0.0, 0.8333, 0.1279], ["N", 1.0, 0.3333, 0.1279], ["Ga", 0.1667, 0.6667, 0.1709], ["Ga", 0.3333, 1.0, 0.1709], ["Ga", 0.1667, 0.1667, 0.1709], ["Ga", 0.3333, 0.5, 0.1709], ["Ga", 0.5, 0.8333, 0.1709], ["Ga", 0.5, 0.3333, 0.1709], ["Ga", 0.6667, 0.6667, 0.1709], ["Ga", 0.8333, 1.0, 0.1709], ["Ga", 0.6667, 0.1667, 0.1709], ["Ga", 0.8333, 0.5, 0.1709], ["Ga", 0.0, 0.8333, 0.1709], ["Ga", 1.0, 0.3333, 0.1709], ["N", 0.0, 0.5, 0.1849], ["N", 0.1667, 0.8333, 0.1849], ["N", 0.0, 0.0, 0.1849], ["N", 0.1667, 0.3333, 0.1849], ["N", 0.3333, 0.6667, 0.1849], ["N", 0.3333, 0.1667, 0.1849], ["N", 0.5, 0.5, 0.1849], ["N", 0.6667, 0.8333, 0.1849], ["N", 0.5, 0.0, 0.1849], ["N", 0.6667, 0.3333, 0.1849], ["N", 0.8333, 0.6667, 0.1849], ["N", 0.8333, 0.1667, 0.1849], ["Ga", 0.0, 0.5, 0.2278], ["Ga", 0.1667, 0.8333, 0.2278], ["Ga", 0.0, 0.0, 0.2278], ["Ga", 0.1667, 0.3333, 0.2278], ["Ga", 0.3333, 0.6667, 0.2278], ["Ga", 0.3333, 0.1667, 0.2278], ["Ga", 0.5, 0.5, 0.2278], ["Ga", 0.6667, 0.8333, 0.2278], ["Ga", 0.5, 0.0, 0.2278], ["Ga", 0.6667, 0.3333, 0.2278], ["Ga", 0.8333, 0.6667, 0.2278], ["Ga", 0.8333, 0.1667, 0.2278], ["N", 0.1667, 0.6667, 0.2419], ["N", 0.3333, 1.0, 0.2419], ["N", 0.1667, 0.1667, 0.2419], ["N", 0.3333, 0.5, 0.2419], ["N", 0.5, 0.8333, 0.2419], ["N", 0.5, 0.3333, 0.2419], ["N", 0.6667, 0.6667, 0.2419], ["N", 0.8333, 1.0, 0.2419], ["N", 0.6667, 0.1667, 0.2419], ["N", 0.8333, 0.5, 0.2419], ["N", 0.0, 0.8333, 0.2419], ["N", 1.0, 0.3333, 0.2419], ["H", 0.3333, 1.0, 0.2642], ["H", 0.1667, 0.1667, 0.2642], ["H", 0.3333, 0.5, 0.2642], ["H", 0.5, 0.8333, 0.2642], ["H", 0.6667, 0.6667, 0.2642], ["H", 0.6667, 0.1667, 0.2642], ["H", 0.8333, 0.5, 0.2642], ["H", 0.0, 0.8333, 0.2642], ["H", 1.0, 0.3333, 0.2642], ["O", 0.1828, 0.5003, 0.8104], ["O", 0.9899, 0.0751, 0.6454], ["Si", 0.3607, 0.6629, 0.6878], ["O", 0.488, 0.0312, 0.8686], ["Si", 0.7634, 0.8035, 0.9369], ["Si", 0.6011, 0.979, 0.8711], ["O", 0.6364, 0.9758, 0.9057], ["O", 0.8062, 0.1946, 0.7686], ["O", 0.0126, 0.6092, 0.7907], ["O", 0.6199, 0.9797, 0.7099], ["Si", 0.1576, 0.5539, 0.7213], ["Si", 0.8104, 0.4367, 0.8863], ["O", 0.5545, 0.2621, 0.6528], ["Si", 0.2203, 0.4532, 0.9406], ["Si", 0.5744, 0.837, 0.7285], ["O", 0.6353, 0.6744, 0.919], ["Si", 0.9384, 0.6721, 0.7688], ["O", 0.0137, 0.0354, 0.9637], ["O", 0.9064, 0.9784, 0.8334], ["Si", 0.599, 0.3403, 0.9308], ["O", 0.4495, 0.8169, 0.7496], ["O", 0.1759, 0.8255, 0.6534], ["Si", 0.7113, 0.6591, 0.6667], ["O", 0.0499, 0.9512, 0.8755], ["O", 0.5135, 0.4089, 0.945], ["Si", 0.2746, 0.4799, 0.8373], ["O", 0.8714, 0.001, 0.7773], ["O", 0.7364, 0.6576, 0.7016], ["O", 0.8226, 0.744, 0.9614], ["Si", 0.8122, 0.6506, 0.845], ["Si", 0.2366, 0.3443, 0.6859], ["O", 0.1388, 0.1426, 0.9157], ["O", 0.95, 0.2128, 0.8166], ["Si", 0.5088, 0.5504, 0.9375], ["O", 0.4382, 0.5851, 0.83], ["O", 0.1892, 0.807, 0.9573], ["O", 0.5811, 0.2297, 0.7567], ["Si", 0.8372, 0.324, 0.9458], ["O", 0.3606, 0.498, 0.9214], ["O", 0.7019, 0.705, 0.8517], ["O", 0.225, 0.522, 0.8665], ["Si", 0.1601, 0.1502, 0.9506], ["O", 0.4676, 0.2807, 0.825], ["Si", 0.9132, 0.9638, 0.6707], ["O", 0.067, 0.7703, 0.7468], ["O", 0.5479, 0.8299, 0.8543], ["O", 0.6865, 0.8122, 0.7456], ["O", 0.9584, 0.7804, 0.8302], ["O", 0.7602, 0.44, 0.6956], ["O", 0.7665, 0.8276, 0.6559], ["O", 0.3233, 0.9687, 0.7597], ["O", 0.6737, 0.8727, 0.9546], ["O", 0.1575, 0.2295, 0.711], ["O", 0.2645, 0.4947, 0.7028], ["Si", 0.8932, 0.1102, 0.8455], ["Si", 0.6582, 0.1797, 0.7804], ["Si", 0.4037, 0.0798, 0.8912], ["O", 0.3802, 0.3462, 0.6775], ["O", 0.2586, 0.3233, 0.8386], ["O", 0.6811, 0.3147, 0.9589], ["Si", 0.4031, 0.8921, 0.774], ["O", 0.5561, 0.576, 0.6533], ["Si", 0.0302, 0.9427, 0.8405], ["O", 0.6928, 0.2773, 0.808], ["O", 0.2351, 0.9415, 0.7069], ["O", 0.2949, 0.1453, 0.9613], ["O", 0.2897, 0.0962, 0.6592], ["O", 0.0776, 0.2367, 0.7645], ["Si", 0.7296, 0.5273, 0.7201], ["O", 0.8328, 0.5501, 0.7468], ["O", 0.8584, 0.599, 0.8725], ["Si", 0.4836, 0.2763, 0.7398], ["O", 0.8534, 0.7531, 0.7771], ["O", 0.3541, 0.6746, 0.654], ["O", 0.4544, 0.1947, 0.7082], ["O", 0.8453, 0.1944, 0.9593], ["Si", 0.1715, 0.19, 0.7454], ["O", 0.5027, 0.6067, 0.9698], ["Si", 0.5849, 0.7278, 0.8357], ["O", 0.7386, 0.0822, 0.8519], ["Si", 0.312, 0.2081, 0.8406], ["O", 0.6868, 0.3327, 0.8624], ["O", 0.5498, 0.0232, 0.9602], ["O", 0.0107, 0.4728, 0.706], ["Si", 0.8699, 0.392, 0.6862], ["O", 0.5716, 0.4412, 0.7321], ["O", 0.1665, 0.6692, 0.9053], ["Si", 0.9266, 0.1641, 0.7825], ["O", 0.7096, 0.4628, 0.9105], ["O", 0.8185, 0.6248, 0.6502], ["O", 0.338, 0.2585, 0.7531], ["O", 0.9505, 0.4729, 0.9589], ["O", 0.1625, 0.3473, 0.6564], ["O", 0.6468, 0.7859, 0.8024], ["Si", 0.0035, 0.0383, 0.8968], ["O", 0.2306, 0.5619, 0.9647], ["Si", 0.1117, 0.5173, 0.8902], ["Si", 0.1755, 0.9373, 0.6751], ["O", 0.4068, 0.7973, 0.9311], ["O", 0.5109, 0.7206, 0.7022], ["O", 0.5042, 0.194, 0.9147], ["O", 0.966, 0.4592, 0.8737], ["O", 0.7243, 0.5194, 0.8218], ["O", 0.5463, 0.0158, 0.7878], ["O", 0.1006, 0.4108, 0.9164], ["O", 0.1806, 0.062, 0.8256], ["O", 0.8618, 0.0279, 0.6958], ["Si", 0.7455, 0.0736, 0.6876], ["O", 0.8663, 0.9198, 0.9137], ["O", 0.9761, 0.145, 0.8764], ["O", 0.1153, 0.0241, 0.7462], ["O", 0.8081, 0.3137, 0.9113], ["O", 0.1637, 0.5505, 0.7557], ["O", 0.1841, 0.3104, 0.9606], ["Si", 0.7651, 0.8356, 0.7775], ["O", 0.0183, 0.91, 0.68], ["O", 0.2906, 0.7639, 0.794], ["O", 0.2571, 0.7029, 0.7055], ["O", 0.8023, 0.2322, 0.6958], ["O", 0.9009, 0.4058, 0.6515], ["O", 0.7139, 0.0547, 0.652], ["Si", 0.1599, 0.605, 0.7897], ["Si", 0.4326, 0.2324, 0.6756], ["Si", 0.2592, 0.8011, 0.927], ["O", 0.3361, 0.1561, 0.872], ["Si", 0.1854, 0.9279, 0.7408], ["O", 0.2915, 0.9396, 0.9077], ["Si", 0.5654, 0.9213, 0.9379], ["Si", 0.6385, 0.3526, 0.8307]]}, "structure_after_r2scan": {"lattice_angstrom": [[9.567, 5.524, 0.0], [-9.567, 5.524, 0.0], [0.0, 0.0, 45.601]], "sites_fractional": [["Ga", 0.9853, 0.4844, 0.6168], ["Ga", 0.1642, 0.8259, 0.6146], ["Ga", 0.0002, 0.0052, 0.6104], ["Ga", 0.1639, 0.3292, 0.617], ["Ga", 0.3305, 0.6618, 0.6154], ["Ga", 0.3325, 0.1612, 0.6141], ["Ga", 0.5054, 0.5078, 0.6163], ["Ga", 0.676, 0.8328, 0.6149], ["Ga", 0.5064, 0.0005, 0.6108], ["Ga", 0.6572, 0.3301, 0.6179], ["Ga", 0.8358, 0.6623, 0.612], ["Ga", 0.8268, 0.1567, 0.6187], ["N", 0.159, 0.6554, 0.6025], ["N", 0.3355, 0.9959, 0.6014], ["N", 0.1735, 0.1699, 0.6003], ["N", 0.3333, 0.4976, 0.6022], ["N", 0.5034, 0.8311, 0.6025], ["N", 0.495, 0.3349, 0.6017], ["N", 0.6703, 0.6688, 0.5993], ["N", 0.828, 0.9985, 0.5992], ["N", 0.6676, 0.1705, 0.6018], ["N", 0.8256, 0.4901, 0.6003], ["N", 0.0027, 0.8355, 0.6006], ["N", 0.9948, 0.3227, 0.6026], ["Ga", 0.1648, 0.6637, 0.5589], ["Ga", 0.3331, 0.9998, 0.5577], ["Ga", 0.1687, 0.169, 0.5578], ["Ga", 0.3335, 0.4987, 0.5592], ["Ga", 0.5009, 0.8321, 0.5582], ["Ga", 0.5002, 0.3347, 0.5588], ["Ga", 0.6667, 0.6669, 0.5575], ["Ga", 0.8314, 0.0003, 0.5574], ["Ga", 0.669, 0.1695, 0.5586], ["Ga", 0.8321, 0.4977, 0.5582], ["Ga", 0.0001, 0.8333, 0.5578], ["Ga", 0.999, 0.3313, 0.5595], ["N", 0.0, 0.5, 0.5443], ["N", 0.1667, 0.8333, 0.5443], ["N", 0.0, 0.0, 0.5443], ["N", 0.1667, 0.3333, 0.5443], ["N", 0.3333, 0.6667, 0.5443], ["N", 0.3333, 0.1667, 0.5443], ["N", 0.5, 0.5, 0.5443], ["N", 0.6667, 0.8333, 0.5443], ["N", 0.5, 0.0, 0.5443], ["N", 0.6667, 0.3333, 0.5443], ["N", 0.8333, 0.6667, 0.5443], ["N", 0.8333, 0.1667, 0.5443], ["Ga", 0.0, 0.5, 0.5014], ["Ga", 0.1667, 0.8333, 0.5014], ["Ga", 0.0, 0.0, 0.5014], ["Ga", 0.1667, 0.3333, 0.5014], ["Ga", 0.3333, 0.6667, 0.5014], ["Ga", 0.3333, 0.1667, 0.5014], ["Ga", 0.5, 0.5, 0.5014], ["Ga", 0.6667, 0.8333, 0.5014], ["Ga", 0.5, 0.0, 0.5014], ["Ga", 0.6667, 0.3333, 0.5014], ["Ga", 0.8333, 0.6667, 0.5014], ["Ga", 0.8333, 0.1667, 0.5014], ["N", 0.1667, 0.6667, 0.4873], ["N", 0.3333, 1.0, 0.4873], ["N", 0.1667, 0.1667, 0.4873], ["N", 0.3333, 0.5, 0.4873], ["N", 0.5, 0.8333, 0.4873], ["N", 0.5, 0.3333, 0.4873], ["N", 0.6667, 0.6667, 0.4873], ["N", 0.8333, 1.0, 0.4873], ["N", 0.6667, 0.1667, 0.4873], ["N", 0.8333, 0.5, 0.4873], ["N", 0.0, 0.8333, 0.4873], ["N", 1.0, 0.3333, 0.4873], ["Ga", 0.1667, 0.6667, 0.4444], ["Ga", 0.3333, 1.0, 0.4444], ["Ga", 0.1667, 0.1667, 0.4444], ["Ga", 0.3333, 0.5, 0.4444], ["Ga", 0.5, 0.8333, 0.4444], ["Ga", 0.5, 0.3333, 0.4444], ["Ga", 0.6667, 0.6667, 0.4444], ["Ga", 0.8333, 1.0, 0.4444], ["Ga", 0.6667, 0.1667, 0.4444], ["Ga", 0.8333, 0.5, 0.4444], ["Ga", 0.0, 0.8333, 0.4444], ["Ga", 1.0, 0.3333, 0.4444], ["N", 0.0, 0.5, 0.4304], ["N", 0.1667, 0.8333, 0.4304], ["N", 0.0, 0.0, 0.4304], ["N", 0.1667, 0.3333, 0.4304], ["N", 0.3333, 0.6667, 0.4304], ["N", 0.3333, 0.1667, 0.4304], ["N", 0.5, 0.5, 0.4304], ["N", 0.6667, 0.8333, 0.4304], ["N", 0.5, 0.0, 0.4304], ["N", 0.6667, 0.3333, 0.4304], ["N", 0.8333, 0.6667, 0.4304], ["N", 0.8333, 0.1667, 0.4304], ["Ga", 0.0, 0.5, 0.3875], ["Ga", 0.1667, 0.8333, 0.3875], ["Ga", 0.0, 0.0, 0.3875], ["Ga", 0.1667, 0.3333, 0.3875], ["Ga", 0.3333, 0.6667, 0.3875], ["Ga", 0.3333, 0.1667, 0.3875], ["Ga", 0.5, 0.5, 0.3875], ["Ga", 0.6667, 0.8333, 0.3875], ["Ga", 0.5, 0.0, 0.3875], ["Ga", 0.6667, 0.3333, 0.3875], ["Ga", 0.8333, 0.6667, 0.3875], ["Ga", 0.8333, 0.1667, 0.3875], ["N", 0.1667, 0.6667, 0.3734], ["N", 0.3333, 1.0, 0.3734], ["N", 0.1667, 0.1667, 0.3734], ["N", 0.3333, 0.5, 0.3734], ["N", 0.5, 0.8333, 0.3734], ["N", 0.5, 0.3333, 0.3734], ["N", 0.6667, 0.6667, 0.3734], ["N", 0.8333, 1.0, 0.3734], ["N", 0.6667, 0.1667, 0.3734], ["N", 0.8333, 0.5, 0.3734], ["N", 0.0, 0.8333, 0.3734], ["N", 1.0, 0.3333, 0.3734], ["H", 0.3333, 1.0, 0.3511], ["H", 0.1667, 0.1667, 0.3511], ["H", 0.3333, 0.5, 0.3511], ["H", 0.5, 0.8333, 0.3511], ["H", 0.6667, 0.6667, 0.3511], ["H", 0.6667, 0.1667, 0.3511], ["H", 0.8333, 0.5, 0.3511], ["H", 0.0, 0.8333, 0.3511], ["H", 1.0, 0.3333, 0.3511], ["Ga", 0.0026, 0.5037, 0.9981], ["Ga", 0.1745, 0.8336, 0.9969], ["Ga", 0.9992, 0.0003, 0.0023], ["Ga", 0.1671, 0.3334, 0.0036], ["Ga", 0.3264, 0.6552, 0.9991], ["Ga", 0.332, 0.1663, 0.0008], ["Ga", 0.5025, 0.5093, 0.0029], ["Ga", 0.6611, 0.8277, 0.9984], ["Ga", 0.5055, 0.0042, 0.9994], ["Ga", 0.6696, 0.3365, 0.0008], ["Ga", 0.836, 0.6795, 0.9988], ["Ga", 0.8349, 0.1681, 0.999], ["N", 0.1657, 0.6673, 0.0139], ["N", 0.3375, 0.0014, 0.0131], ["N", 0.1676, 0.1678, 0.0163], ["N", 0.3317, 0.4969, 0.0166], ["N", 0.4949, 0.8287, 0.012], ["N", 0.5016, 0.3372, 0.0128], ["N", 0.6723, 0.6727, 0.016], ["N", 0.8275, 0.9977, 0.0134], ["N", 0.6699, 0.1708, 0.0147], ["N", 0.8338, 0.5083, 0.0127], ["N", 0.0089, 0.8364, 0.0131], ["N", 0.0007, 0.3356, 0.0141], ["Ga", 0.1661, 0.6668, 0.0562], ["Ga", 0.3333, 0.9991, 0.0561], ["Ga", 0.167, 0.167, 0.058], ["Ga", 0.3328, 0.5001, 0.0581], ["Ga", 0.4991, 0.8321, 0.0558], ["Ga", 0.5003, 0.3337, 0.0565], ["Ga", 0.6686, 0.6685, 0.0576], ["Ga", 0.8318, 0.9997, 0.0563], ["Ga", 0.6672, 0.167, 0.0569], ["Ga", 0.834, 0.5021, 0.0559], ["Ga", 0.0019, 0.833, 0.0561], ["Ga", 0.9995, 0.334, 0.0567], ["N", 0.0, 0.5, 0.071], ["N", 0.1667, 0.8333, 0.071], ["N", 0.0, 0.0, 0.071], ["N", 0.1667, 0.3333, 0.071], ["N", 0.3333, 0.6667, 0.071], ["N", 0.3333, 0.1667, 0.071], ["N", 0.5, 0.5, 0.071], ["N", 0.6667, 0.8333, 0.071], ["N", 0.5, 0.0, 0.071], ["N", 0.6667, 0.3333, 0.071], ["N", 0.8333, 0.6667, 0.071], ["N", 0.8333, 0.1667, 0.071], ["Ga", 0.0, 0.5, 0.1139], ["Ga", 0.1667, 0.8333, 0.1139], ["Ga", 0.0, 0.0, 0.1139], ["Ga", 0.1667, 0.3333, 0.1139], ["Ga", 0.3333, 0.6667, 0.1139], ["Ga", 0.3333, 0.1667, 0.1139], ["Ga", 0.5, 0.5, 0.1139], ["Ga", 0.6667, 0.8333, 0.1139], ["Ga", 0.5, 0.0, 0.1139], ["Ga", 0.6667, 0.3333, 0.1139], ["Ga", 0.8333, 0.6667, 0.1139], ["Ga", 0.8333, 0.1667, 0.1139], ["N", 0.1667, 0.6667, 0.1279], ["N", 0.3333, 1.0, 0.1279], ["N", 0.1667, 0.1667, 0.1279], ["N", 0.3333, 0.5, 0.1279], ["N", 0.5, 0.8333, 0.1279], ["N", 0.5, 0.3333, 0.1279], ["N", 0.6667, 0.6667, 0.1279], ["N", 0.8333, 1.0, 0.1279], ["N", 0.6667, 0.1667, 0.1279], ["N", 0.8333, 0.5, 0.1279], ["N", 0.0, 0.8333, 0.1279], ["N", 1.0, 0.3333, 0.1279], ["Ga", 0.1667, 0.6667, 0.1709], ["Ga", 0.3333, 1.0, 0.1709], ["Ga", 0.1667, 0.1667, 0.1709], ["Ga", 0.3333, 0.5, 0.1709], ["Ga", 0.5, 0.8333, 0.1709], ["Ga", 0.5, 0.3333, 0.1709], ["Ga", 0.6667, 0.6667, 0.1709], ["Ga", 0.8333, 1.0, 0.1709], ["Ga", 0.6667, 0.1667, 0.1709], ["Ga", 0.8333, 0.5, 0.1709], ["Ga", 0.0, 0.8333, 0.1709], ["Ga", 1.0, 0.3333, 0.1709], ["N", 0.0, 0.5, 0.1849], ["N", 0.1667, 0.8333, 0.1849], ["N", 0.0, 0.0, 0.1849], ["N", 0.1667, 0.3333, 0.1849], ["N", 0.3333, 0.6667, 0.1849], ["N", 0.3333, 0.1667, 0.1849], ["N", 0.5, 0.5, 0.1849], ["N", 0.6667, 0.8333, 0.1849], ["N", 0.5, 0.0, 0.1849], ["N", 0.6667, 0.3333, 0.1849], ["N", 0.8333, 0.6667, 0.1849], ["N", 0.8333, 0.1667, 0.1849], ["Ga", 0.0, 0.5, 0.2278], ["Ga", 0.1667, 0.8333, 0.2278], ["Ga", 0.0, 0.0, 0.2278], ["Ga", 0.1667, 0.3333, 0.2278], ["Ga", 0.3333, 0.6667, 0.2278], ["Ga", 0.3333, 0.1667, 0.2278], ["Ga", 0.5, 0.5, 0.2278], ["Ga", 0.6667, 0.8333, 0.2278], ["Ga", 0.5, 0.0, 0.2278], ["Ga", 0.6667, 0.3333, 0.2278], ["Ga", 0.8333, 0.6667, 0.2278], ["Ga", 0.8333, 0.1667, 0.2278], ["N", 0.1667, 0.6667, 0.2419], ["N", 0.3333, 1.0, 0.2419], ["N", 0.1667, 0.1667, 0.2419], ["N", 0.3333, 0.5, 0.2419], ["N", 0.5, 0.8333, 0.2419], ["N", 0.5, 0.3333, 0.2419], ["N", 0.6667, 0.6667, 0.2419], ["N", 0.8333, 1.0, 0.2419], ["N", 0.6667, 0.1667, 0.2419], ["N", 0.8333, 0.5, 0.2419], ["N", 0.0, 0.8333, 0.2419], ["N", 1.0, 0.3333, 0.2419], ["H", 0.3333, 1.0, 0.2642], ["H", 0.1667, 0.1667, 0.2642], ["H", 0.3333, 0.5, 0.2642], ["H", 0.5, 0.8333, 0.2642], ["H", 0.6667, 0.6667, 0.2642], ["H", 0.6667, 0.1667, 0.2642], ["H", 0.8333, 0.5, 0.2642], ["H", 0.0, 0.8333, 0.2642], ["H", 1.0, 0.3333, 0.2642], ["O", 0.1885, 0.5106, 0.8108], ["O", 0.9933, 0.0764, 0.6462], ["Si", 0.3661, 0.6695, 0.6883], ["O", 0.4923, 0.0413, 0.8684], ["Si", 0.7671, 0.8133, 0.937], ["Si", 0.6058, 0.9899, 0.871], ["O", 0.6415, 0.989, 0.9056], ["O", 0.8053, 0.1989, 0.7688], ["O", 0.0159, 0.6164, 0.791], ["O", 0.6272, 0.9903, 0.7103], ["Si", 0.1624, 0.5657, 0.7217], ["Si", 0.8148, 0.4462, 0.8863], ["O", 0.5547, 0.2642, 0.6534], ["Si", 0.2236, 0.4613, 0.9406], ["Si", 0.5791, 0.8471, 0.7291], ["O", 0.6397, 0.6826, 0.9193], ["Si", 0.9406, 0.6783, 0.7692], ["O", 0.0172, 0.0441, 0.9639], ["O", 0.9122, 0.9892, 0.8335], ["Si", 0.6031, 0.3489, 0.9308], ["O", 0.4567, 0.8313, 0.7503], ["O", 0.1751, 0.8269, 0.654], ["Si", 0.7167, 0.6637, 0.6673], ["O", 0.0563, 0.9633, 0.8753], ["O", 0.5203, 0.4191, 0.9458], ["Si", 0.2802, 0.49, 0.8375], ["O", 0.8746, 0.0085, 0.7779], ["O", 0.7401, 0.6618, 0.7023], ["O", 0.8238, 0.7553, 0.9625], ["Si", 0.8186, 0.6623, 0.8453], ["Si", 0.2357, 0.3497, 0.6858], ["O", 0.1422, 0.152, 0.9157], ["O", 0.9542, 0.2227, 0.8164], ["Si", 0.5132, 0.5593, 0.9379], ["O", 0.4444, 0.5946, 0.8311], ["O", 0.1964, 0.8163, 0.9575], ["O", 0.5801, 0.2348, 0.7569], ["Si", 0.8389, 0.3295, 0.9457], ["O", 0.3648, 0.5051, 0.9219], ["O", 0.7088, 0.717, 0.8525], ["O", 0.2303, 0.5316, 0.8668], ["Si", 0.1628, 0.1585, 0.9505], ["O", 0.4738, 0.2926, 0.8248], ["Si", 0.9151, 0.9661, 0.6716], ["O", 0.0688, 0.7749, 0.7469], ["O", 0.5541, 0.8394, 0.855], ["O", 0.6895, 0.82, 0.7461], ["O", 0.9649, 0.7914, 0.8305], ["O", 0.7588, 0.4394, 0.6968], ["O", 0.7672, 0.8314, 0.6571], ["O", 0.323, 0.9765, 0.7605], ["O", 0.6759, 0.8814, 0.9542], ["O", 0.1595, 0.2359, 0.7111], ["O", 0.2663, 0.5011, 0.7029], ["Si", 0.8978, 0.1206, 0.8454], ["Si", 0.6595, 0.188, 0.7808], ["Si", 0.4075, 0.0899, 0.8908], ["O", 0.3771, 0.349, 0.6764], ["O", 0.2635, 0.3333, 0.839], ["O", 0.6834, 0.3208, 0.9589], ["Si", 0.4057, 0.9028, 0.7747], ["O", 0.5621, 0.5756, 0.6539], ["Si", 0.0367, 0.9543, 0.8403], ["O", 0.6997, 0.291, 0.8077], ["O", 0.238, 0.9445, 0.7072], ["O", 0.2972, 0.1538, 0.9615], ["O", 0.2889, 0.0977, 0.6596], ["O", 0.0788, 0.243, 0.7644], ["Si", 0.7301, 0.5303, 0.7208], ["O", 0.8318, 0.5547, 0.7478], ["O", 0.8628, 0.6096, 0.873], ["Si", 0.4826, 0.2818, 0.7402], ["O", 0.8587, 0.762, 0.7775], ["O", 0.3622, 0.6804, 0.6544], ["O", 0.4504, 0.2007, 0.7085], ["O", 0.8448, 0.1992, 0.9595], ["Si", 0.1719, 0.1953, 0.7455], ["O", 0.5073, 0.6154, 0.9703], ["Si", 0.591, 0.7378, 0.8362], ["O", 0.7432, 0.0925, 0.8518], ["Si", 0.318, 0.219, 0.8402], ["O", 0.6904, 0.344, 0.8623], ["O", 0.5494, 0.0276, 0.9605], ["O", 0.0148, 0.4927, 0.7066], ["Si", 0.875, 0.3999, 0.6873], ["O", 0.5717, 0.4466, 0.7326], ["O", 0.1689, 0.6786, 0.9053], ["Si", 0.928, 0.1713, 0.7825], ["O", 0.7155, 0.4725, 0.911], ["O", 0.8285, 0.6351, 0.6511], ["O", 0.3378, 0.2642, 0.7538], ["O", 0.9527, 0.4764, 0.9596], ["O", 0.1581, 0.352, 0.6567], ["O", 0.6522, 0.7945, 0.8029], ["Si", 0.0075, 0.0482, 0.8966], ["O", 0.2351, 0.5696, 0.9648], ["Si", 0.1161, 0.5275, 0.8902], ["Si", 0.176, 0.9394, 0.6757], ["O", 0.4108, 0.806, 0.9302], ["O", 0.5152, 0.7284, 0.7031], ["O", 0.5065, 0.2031, 0.9148], ["O", 0.9701, 0.469, 0.8738], ["O", 0.7301, 0.5321, 0.8219], ["O", 0.5453, 0.0264, 0.7897], ["O", 0.1046, 0.421, 0.9164], ["O", 0.1869, 0.0729, 0.8253], ["O", 0.8675, 0.0323, 0.6969], ["Si", 0.7563, 0.0847, 0.6888], ["O", 0.872, 0.929, 0.9139], ["O", 0.9787, 0.155, 0.8765], ["O", 0.1162, 0.0294, 0.7461], ["O", 0.8119, 0.3222, 0.9112], ["O", 0.1696, 0.5599, 0.756], ["O", 0.1858, 0.3179, 0.9607], ["Si", 0.7691, 0.8432, 0.7777], ["O", 0.0196, 0.9126, 0.6815], ["O", 0.2939, 0.7732, 0.7944], ["O", 0.266, 0.7136, 0.706], ["O", 0.8216, 0.2436, 0.6983], ["O", 0.904, 0.4116, 0.6526], ["O", 0.7242, 0.0687, 0.6534], ["Si", 0.1642, 0.6139, 0.79], ["Si", 0.4308, 0.2358, 0.6756], ["Si", 0.2637, 0.8112, 0.9267], ["O", 0.3411, 0.1675, 0.8718], ["Si", 0.1863, 0.9331, 0.7409], ["O", 0.2958, 0.9507, 0.9077], ["Si", 0.5688, 0.9305, 0.9375], ["Si", 0.6445, 0.365, 0.8304]]}, "definitions": "The barrier for holes is the channel's valence edge less the insulator's, and that for electrons is the insulator's conduction edge less the channel's. By our own rule, the glass's valence edge passes over one filled level for every 20 anions, which in oxides usually puts it 0.2 to 0.7 eV under the highest, and with nitrogen can put it further. Its conduction edge passes over up to as many empty levels that are spread over fewer than ten atoms.", "notes_on_the_results": {"known_limit": "Against 12 measured cases on GaN and SiC, ten of this method's conduction edges were within about 0.8 eV, as often high as low. MgO's was about 3 eV too low, and that of an oxide of Al and Ti 1.5 eV too high. So a change in the barrier for electrons between insulators was no better than predicting none. "}, "run_times": ["r²SCAN and HSE06 on the channel's crystal (4 atoms): 11 s on 16 vCPUs (Intel Xeon).", "melt, quench and vibrations of the glass with PET-MAD, 6 runs (117 atoms): 2,438 to 2,602 s each on 4 vCPUs (AMD EPYC).", "r²SCAN relaxation of the glass in the DFT code, 6 runs (117 atoms): 114 to 294 s each on 16 vCPUs (AMD EPYC, Intel Xeon).", "levels of the glass in the DFT code, once with HSE06 and twice with dielectric-dependent PBE0, 6 runs (117 atoms): 205 to 374 s each on 16 vCPUs (AMD EPYC, Intel Xeon).", "melt and quench of the insulator on the channel with PET-MAD, 10 runs (297 atoms): 925 to 2,233 s each on 16 vCPUs (AMD EPYC, Intel Xeon).", "r²SCAN relaxation of the stack in the DFT code, 10 runs (387 atoms): 253 to 471 s each on 16 vCPUs (AMD EPYC)."]}